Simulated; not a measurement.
{"formula": "Sc2MgNi2", "space_group": "Immm", "property": "electric field gradients and quadrupole couplings", "method": {"name": "r²SCAN", "program": "our DFT code", "known_error": "In our tests on 74 crystals, 83 quadrupole couplings of various elements lay typically 10% from the measured ones, and within 25% four times in five, though small ones can be far off."}, "notes": ["The gradients are for atoms at rest. Vzz is the tensor's principal value of largest size. A coupling is the size of eQVzz/h, for the isotope's tabulated quadrupole moment Q (Stone, IAEA, INDC(NDS)-0833, 2021).", "The gradient at Ni is less sure than the known error says. In our repeats of gradients over 0.3 × 10²¹ V/m² that passed our other checks, our DFT code's and VASP's sizes differed by over a quarter at 17 of 48 sites of Ni and 12 of 44 of Ir, against 4% of all others."], "caution": "Some of these results are doubtful; see the notes after them.", "structure": {"cell": {"a": 4.227, "b": 5.359, "c": 7.477}, "sites": [["Sc", "4i", 0, 0, 0.2932], ["Mg", "2b", 0, 0.5, 0.5], ["Ni", "4g", 0, 0.2834, 0]], "relaxed_in": "r²SCAN", "starting_structure": "a calculated one from the Alexandria database"}, "values": {"sites": {"Sc": {"Vzz_1e21_V_per_m2": -1.19, "asymmetry": 0.6, "Vzz_axis": "along c", "isotope": "45Sc", "quadrupole_coupling_size_MHz": 6.33, "highest_NQR_line_MHz": 1.31}, "Mg": {"Vzz_1e21_V_per_m2": 2.66, "asymmetry": 0.43, "isotope": "25Mg", "quadrupole_coupling_size_MHz": 12.8, "highest_NQR_line_MHz": 3.72}, "Ni": {"Vzz_1e21_V_per_m2": 2.88, "asymmetry": 0.4, "isotope": "61Ni", "quadrupole_coupling_size_MHz": 11.3, "highest_NQR_line_MHz": 5.79}}}, "ground_state": {"method": "r²SCAN", "program": "our DFT code", "energy_above_hull_meV_per_atom": 43, "magnetic_order": "none"}, "notes_on_the_results": {"notes": ["At Mg and Ni, a coarser mesh of k-points may change the gradient by up to a quarter, or by 0.04 × 10²¹ V/m² where it is small.", "The remaining notes are on the crystal's structure and ground state.", "Another structure of this formula, one built by analogy with a form of Y₂MgNi₂, in space group P4/mbm, lies 20 meV per atom below the crystal."]}, "run_times": {"this_property": ["Our DFT code, r²SCAN single point with electric field gradients (5 atoms, 4,800 k-points): 12 s on 16 vCPUs (AMD EPYC).", "Our DFT code, r²SCAN single point with electric field gradients (5 atoms, 2,304 k-points): 44 s on 4 vCPUs (Intel Xeon).", "Together these used 6.1 vCPU-minutes."]}}